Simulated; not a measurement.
{"material": "amorphous SiO₂/largely crystalline HfO₂ with an oxide layer of 75% Gd and 25% Lu", "family": "dipole layers between amorphous silica and largely crystalline hafnia", "design": {"dopant": "Gd", "codopant": "Lu", "share": 25}, "added_cations_1e14_per_cm2": {"Gd": 5.44, "Lu": 1.81}, "method": "Learned potentials made this structure. NEP89 quenched the two films, and PET-MAD relaxed them, and then, with every mass set to 25 u, melted the middle of the stack at 5000 K, held it at 3200 K for 4.5 ps, cooled it to 1400 K in 9 ps and then to 100 K, and relaxed it. r²SCAN in VASP at 420 eV (PAW, Γ point, dipole correction) then relaxed it for up to 12 steps, towards 0.12 eV/Å. Atoms tagged 0 stayed where the potentials put them, and those tagged 2 moved as one body. A threshold shift is the vacuum step of a blank, which is the same stack with a layer of HfO₂, less this stack's. The learned potential is poor for open 4f shells, so it melted Y in place of Gd, and only the DFT relaxation tells the two apart. There Gd is trivalent, with its 4f electrons held in the core, so their levels are left out of the gap. Our DFT code has no PAW file of Eu, Gd or Yb with 4f in the core, so VASP calculated these cells. The undoped ones are our DFT code's.", "check_against_measurements": "This method missed its check: for six elements, differences between mean shifts were 0.32 V off, where 0.25 was allowed and predicting no change gives 0.44. That supports a large change's direction, and not its size. The other quantities are unchecked. Measured with Gd alone, in other stacks: about −0.35 V from a cap of unknown dose, though +0.11 V without the gate's silicon overlayer (Caraveo-Frescas et al., Applied Physics Letters, 2012). No measured shift was compared for Lu.", "limits": "There is no silicon channel, gate metal or fixed charge, and the layer was put at the interface by hand. The potentials have no explicit long-range electrostatics. PET-MAD's energies favour large dipoles more than r²SCAN's do, so it probably exaggerates differences between layers. The slab's free faces can set its gap. The melt's height is fixed by an assumed volume for each oxide, which the added thickness mostly repeats.", "note": "This is one small glass. Its step scatters from glass to glass by 0.6 to 1.2 V, depending on the layer, so only the mean of many is a prediction. A state's shares are of its weight inside VASP's PAW spheres, and another division would give other shares.", "zero_of_the_shifts": "The blank only adds HfO₂ to HfO₂, which should shift nothing, yet its vacuum step lies 0.26 ± 0.05 V from that of the stack with no layer, for an unknown cause. So the zero of these shifts is unsure by about that much, and those from the blank were mostly more negative than the measured ones.", "threshold_shift_of_all_cells_V": {"mean": -0.464, "standard_error": 0.085, "cells": 128, "mean_from_the_stack_with_no_layer": -0.2}, "r2SCAN": {"vacuum_step_hafnia_less_silica_eV": -1.427, "slab_gap_eV": 4.028, "highest_filled_state_shares": {"O": 0.9, "Si": 0.0, "Hf": 0.02, "Gd": 0.07, "Lu": 0.01}, "lowest_empty_state_shares": {"O": 0.15, "Si": 0.0, "Hf": 0.36, "Gd": 0.47, "Lu": 0.01}, "threshold_shift_V": 0.032, "largest_force_left_eV_per_angstrom": 0.51, "dopants": {"Gd": {"effective_coordination_number": 5.34, "oxygen_bond_angstrom": 2.302, "share_of_its_oxygens_on_Si": 0.42, "share_of_its_oxygens_on_Hf": 0.5}, "Lu": {"effective_coordination_number": 5.23, "oxygen_bond_angstrom": 2.179, "share_of_its_oxygens_on_Si": 0.3, "share_of_its_oxygens_on_Hf": 0.5}}, "Si_O_Si_bridges": 43, "oxygens_on_one_Si": 10, "O_O_bonds": 0}, "structure_from_the_learned_potentials": {"cell_angstrom": [10.5, 10.5, 29.0], "elements": "O O Si O Si O O O O O Si Si O O O O O O O Si O O Si O O O O O Si O O O O Si O Si O Si O O Si O O O Si O O O Si O Si Si Si Si Si O O O O O O O O O Si Si Si Si O Si O Si O O O Hf O O O O O O O Hf Hf O O O O O Hf Hf O O O O O O Hf Hf O O Hf O Hf O O Hf Hf O Hf Hf O O Hf O Hf O O Hf O O O O O O Hf O Hf O O Hf O O O Hf O Hf Hf O O Hf Hf O O Gd O Gd Lu Gd O O Gd Lu Gd O O Gd O O O O O O", "tags": "11101100100001111100010011001010101110101001101101000000001100000111111121221212111222211121221111211111122112211222122221212222112211121122211211111111111111111111", "positions_angstrom": [[8.098, 4.277, 14.584], [10.386, 3.949, 9.422], [2.141, 0.588, 9.41], [2.556, 7.418, 8.64], [10.41, 2.715, 10.487], [1.042, 4.403, 14.18], [2.048, 0.667, 7.813], [3.734, 3.728, 5.879], [1.62, 9.589, 9.768], [0.396, 8.59, 7.595], [4.088, 7.032, 8.29], [5.14, 9.681, 6.76], [4.251, 5.845, 7.202], [6.986, 2.02, 13.403], [6.399, 1.251, 10.291], [2.669, 8.002, 17.938], [0.275, 7.29, 9.91], [1.994, 6.505, 11.682], [7.866, 5.01, 7.49], [4.957, 4.532, 6.564], [5.914, 10.472, 7.962], [8.302, 10.448, 9.134], [1.022, 4.642, 8.453], [4.654, 8.32, 7.5], [2.432, 3.934, 11.973], [6.303, 9.116, 10.144], [7.579, 8.41, 7.791], [7.849, 2.363, 8.23], [6.83, 3.565, 13.75], [9.134, 9.117, 5.718], [6.475, 4.476, 12.462], [1.551, 3.405, 7.541], [6.783, 4.26, 9.881], [1.189, 8.236, 8.943], [4.578, 0.546, 12.28], [0.503, 7.18, 11.549], [5.237, 9.575, 14.285], [7.139, 3.821, 8.31], [4.389, 5.311, 11.135], [9.204, 5.132, 5.347], [2.772, 5.21, 11.058], [6.347, 9.361, 5.685], [3.873, 10.435, 6.087], [2.227, 4.993, 9.514], [4.203, 9.605, 13.048], [7.524, 7.031, 5.604], [2.681, 9.682, 13.71], [1.101, 1.603, 10.192], [2.306, 0.413, 6.229], [3.665, 0.856, 9.88], [7.704, 5.474, 5.942], [7.001, 9.549, 8.785], [0.225, 5.644, 5.735], [2.143, 3.384, 5.999], [7.676, 8.526, 6.165], [5.615, 3.677, 7.781], [6.231, 4.824, 5.535], [2.024, 1.841, 5.496], [4.997, 7.033, 9.63], [8.986, 1.974, 10.544], [0.423, 7.21, 5.279], [0.58, 5.734, 7.329], [1.295, 9.807, 5.564], [1.266, 4.502, 5.17], [0.193, 8.676, 6.004], [5.601, 7.872, 10.942], [5.652, 4.255, 11.093], [7.837, 1.426, 9.578], [6.788, 7.358, 11.876], [1.344, 3.335, 12.998], [4.772, 2.899, 11.11], [4.879, 1.322, 10.886], [9.226, 6.822, 21.995], [1.732, 1.947, 13.67], [7.476, 9.575, 23.768], [5.729, 8.286, 23.389], [4.038, 0.175, 20.159], [2.231, 4.302, 21.805], [0.638, 8.144, 19.602], [3.98, 1.892, 23.827], [7.448, 5.446, 20.192], [9.118, 10.393, 18.113], [5.759, 5.304, 18.101], [9.232, 3.043, 23.393], [0.478, 0.458, 22.294], [5.734, 4.294, 21.808], [0.482, 1.892, 23.822], [4.054, 8.115, 20.052], [0.478, 2.852, 19.897], [5.775, 2.659, 18.098], [9.227, 8.287, 23.387], [9.323, 9.152, 19.703], [3.974, 9.576, 23.763], [7.478, 7.134, 23.815], [5.744, 0.104, 18.247], [1.942, 2.758, 17.861], [4.004, 5.433, 20.159], [7.558, 8.122, 19.998], [7.478, 5.703, 22.289], [7.495, 1.308, 18.454], [7.499, 0.128, 20.173], [2.556, 5.394, 17.93], [5.8, 9.271, 19.744], [3.87, 2.937, 19.718], [2.347, 9.268, 19.731], [3.975, 7.136, 23.815], [3.978, 4.332, 23.761], [2.092, 4.056, 19.614], [0.421, 1.31, 18.314], [0.474, 9.578, 23.759], [3.976, 5.705, 22.289], [7.477, 6.655, 18.569], [7.476, 2.886, 19.886], [7.482, 1.89, 23.83], [3.979, 0.458, 22.301], [0.48, 4.333, 23.756], [4.133, 6.697, 18.589], [5.732, 9.545, 21.81], [2.229, 6.825, 21.991], [5.732, 3.04, 23.395], [2.231, 1.572, 22.007], [0.218, 8.691, 12.059], [5.728, 6.819, 21.998], [0.43, 0.142, 20.082], [2.226, 9.548, 21.805], [9.23, 4.297, 21.805], [2.231, 3.044, 23.391], [5.731, 1.569, 22.014], [4.093, 1.373, 18.341], [5.689, 3.552, 14.977], [9.229, 1.573, 22.009], [7.48, 0.455, 22.302], [0.439, 5.405, 19.818], [9.202, 7.69, 18.022], [9.242, 2.505, 18.095], [2.227, 8.288, 23.384], [5.803, 7.828, 18.16], [5.695, 3.98, 19.709], [0.477, 5.707, 22.283], [7.483, 4.331, 23.763], [9.222, 9.548, 21.808], [9.236, 3.994, 19.602], [0.746, 6.962, 17.801], [0.479, 7.137, 23.811], [7.347, 1.506, 16.413], [1.944, 4.081, 16.17], [9.456, 10.043, 14.023], [0.741, 0.088, 13.003], [9.724, 5.643, 14.541], [8.525, 8.251, 12.939], [0.77, 8.272, 16.288], [4.373, 8.472, 11.873], [2.419, 9.886, 16.126], [9.494, 9.369, 16.044], [5.755, 1.116, 14.954], [3.902, 1.098, 16.34], [2.335, 0.157, 18.285], [7.166, 3.759, 16.602], [0.353, 5.465, 16.462], [9.9, 6.39, 12.46], [0.027, 3.135, 12.042], [8.768, 7.509, 14.914], [0.584, 0.515, 16.382], [8.507, 5.009, 17.919]]}, "structure_after_r2SCAN": {"cell_angstrom": [10.5, 10.5, 29.0], "elements": "O O Si O Si O O O O O Si Si O O O O O O O Si O O Si O O O O O Si O O O O Si O Si O Si O O Si O O O Si O O O Si O Si Si Si Si Si O O O O O O O O O Si Si Si Si O Si O Si O O O Hf O O O O O O O Hf Hf O O O O O Hf Hf O O O O O O Hf Hf O O Hf O Hf O O Hf Hf O Hf Hf O O Hf O Hf O O Hf O O O O O O Hf O Hf O O Hf O O O Hf O Hf Hf O O Hf Hf O O Gd O Gd Lu Gd O O Gd Lu Gd O O Gd O O O O O O", "tags": "11101100100001111100010011001010101110101001101101000000001100000111111121221212111222211121221111211111122112211222122221212222112211121122211211111111111111111111", "positions_angstrom": [[8.462, 3.914, 14.315], [10.458, 3.989, 9.523], [2.145, 0.571, 9.413], [2.556, 7.418, 8.64], [10.439, 2.676, 10.504], [1.487, 4.514, 13.825], [2.048, 0.667, 7.813], [3.734, 3.728, 5.879], [1.621, 9.579, 9.761], [0.396, 8.59, 7.595], [4.088, 7.032, 8.29], [5.14, 9.681, 6.76], [4.251, 5.845, 7.202], [7.372, 1.741, 13.028], [6.412, 1.185, 10.221], [3.181, 7.435, 17.504], [0.31, 7.309, 9.961], [2.098, 6.397, 11.637], [7.866, 5.01, 7.49], [4.957, 4.532, 6.564], [5.914, 10.472, 7.962], [8.321, 10.436, 9.117], [1.022, 4.642, 8.453], [4.654, 8.32, 7.5], [2.423, 3.692, 11.554], [6.363, 9.019, 10.138], [7.579, 8.41, 7.791], [7.849, 2.363, 8.23], [7.147, 3.238, 13.523], [9.134, 9.117, 5.718], [6.614, 4.323, 12.456], [1.551, 3.405, 7.541], [6.8, 4.213, 9.886], [1.189, 8.236, 8.943], [4.815, 0.355, 12.273], [0.635, 7.146, 11.577], [5.056, 9.118, 14.178], [7.139, 3.821, 8.31], [4.448, 5.208, 11.163], [9.204, 5.132, 5.347], [2.84, 5.13, 10.93], [6.347, 9.361, 5.685], [3.873, 10.435, 6.087], [2.321, 5.041, 9.381], [4.183, 9.414, 12.846], [7.524, 7.031, 5.604], [2.668, 9.592, 13.418], [1.099, 1.611, 10.097], [2.306, 0.413, 6.229], [3.661, 0.808, 9.966], [7.704, 5.474, 5.942], [7.001, 9.549, 8.785], [0.225, 5.644, 5.735], [2.143, 3.384, 5.999], [7.676, 8.526, 6.165], [5.615, 3.677, 7.781], [6.231, 4.824, 5.535], [2.024, 1.841, 5.496], [5.056, 6.898, 9.559], [8.985, 2.007, 10.519], [0.423, 7.21, 5.279], [0.58, 5.734, 7.329], [1.295, 9.807, 5.564], [1.266, 4.502, 5.17], [0.193, 8.676, 6.004], [5.624, 7.744, 10.845], [5.716, 4.17, 11.122], [7.865, 1.415, 9.557], [6.722, 7.157, 11.827], [1.53, 3.263, 12.814], [4.875, 2.79, 11.241], [4.939, 1.239, 10.895], [9.71, 6.186, 21.567], [1.916, 2.031, 13.791], [7.96, 8.938, 23.341], [6.213, 7.649, 22.961], [4.499, -0.451, 19.731], [2.714, 3.666, 21.377], [1.151, 7.531, 19.198], [4.464, 1.256, 23.4], [7.912, 4.837, 19.797], [9.628, 9.808, 17.759], [6.255, 4.698, 17.725], [9.716, 2.407, 22.965], [0.962, -0.178, 21.867], [6.218, 3.657, 21.38], [0.966, 1.256, 23.394], [4.517, 7.504, 19.638], [0.949, 2.197, 19.476], [6.248, 2.022, 17.792], [9.711, 7.65, 22.96], [9.827, 8.528, 19.32], [4.457, 8.94, 23.335], [7.961, 6.498, 23.388], [6.226, -0.522, 17.843], [2.3, 2.205, 17.421], [4.5, 4.821, 19.741], [8.042, 7.52, 19.601], [7.962, 5.066, 21.861], [7.969, 0.706, 18.097], [7.972, -0.495, 19.768], [3.014, 4.831, 17.556], [6.276, 8.647, 19.333], [4.294, 2.342, 19.277], [2.825, 8.683, 19.301], [4.459, 6.5, 23.387], [4.462, 3.695, 23.333], [2.544, 3.444, 19.178], [0.896, 0.732, 17.9], [0.957, 8.941, 23.332], [4.46, 5.069, 21.861], [7.957, 6.06, 18.203], [7.967, 2.295, 19.481], [7.966, 1.254, 23.402], [4.462, -0.178, 21.873], [0.964, 3.696, 23.328], [4.611, 6.096, 18.192], [6.216, 8.908, 21.382], [2.712, 6.188, 21.563], [6.216, 2.404, 22.968], [2.715, 0.936, 21.579], [0.312, 8.591, 12.245], [6.212, 6.182, 21.571], [0.924, -0.478, 19.67], [2.709, 8.912, 21.377], [9.714, 3.661, 21.378], [2.715, 2.408, 22.963], [6.215, 0.933, 21.586], [4.593, 0.774, 17.949], [6.08, 3.022, 14.787], [9.712, 0.936, 21.581], [7.963, -0.181, 21.874], [0.917, 4.762, 19.504], [9.695, 7.103, 17.677], [9.705, 1.906, 17.689], [2.711, 7.652, 22.956], [6.283, 7.215, 17.784], [6.151, 3.382, 19.318], [0.961, 5.071, 21.855], [7.966, 3.694, 23.336], [9.706, 8.911, 21.381], [9.719, 3.378, 19.217], [1.259, 6.365, 17.404], [0.962, 6.5, 23.383], [7.801, 0.929, 16.078], [2.411, 3.499, 15.672], [9.137, 9.669, 14.087], [0.606, 0.023, 13.507], [10.068, 5.316, 14.387], [8.539, 7.871, 12.884], [1.188, 7.624, 15.882], [4.32, 8.344, 11.645], [3.009, 9.244, 15.689], [9.849, 8.69, 15.877], [6.229, 0.6, 14.567], [4.372, 0.636, 15.997], [2.757, -0.413, 17.839], [7.694, 3.16, 16.325], [0.776, 4.842, 16.204], [10.042, 6.202, 12.36], [0.083, 2.914, 12.122], [8.954, 7.007, 14.848], [0.986, -0.117, 15.762], [9.028, 4.449, 17.592]]}, "run_times": ["melt and quench of 2 cells with the learned potential PET-MAD, 64 runs (164 atoms): 1,991 to 5,593 s each on 4 vCPUs (AMD EPYC, Intel Xeon).", "r²SCAN relaxation in VASP, 128 runs (164 atoms): 2,190 to 6,919 s each on 16 vCPUs (AMD EPYC, Intel Xeon).", "a step, with no result as it stopped with an error, 8 runs: 3,705 to 4,633 s each on 16 vCPUs (AMD EPYC, Intel Xeon)."]}